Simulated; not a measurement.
{"formula": "TiTe", "space_group": "P6_3/mmc", "property": "Raman spectrum", "method": {"name": "harmonic modes at Γ, from force constants by displacements in r²SCAN", "program": "The DFT code, with our own scripts for the modes and their symmetries", "known_error": "In our tests on 8 metals, half of 23 measured Raman lines were met within 2.1%, but three were 13 to 15% off."}, "notes": ["The lines' areas aren't calculated.", "The magnetic order has less symmetry than the atoms, and the modes are averaged over its domains, so any splitting that it causes is left out.", "Scattering by magnons is left out.", "The k-points can move a metal's low modes far: in our tests a denser mesh raised one by half in one metal, and made a large imaginary one real in another.", "The values leave out spin–orbit coupling.", "The remaining notes are on the crystal's structure and ground state.", "A real form can lie above another if it is made at high pressure or temperature. DFT can also misrank two forms, as r²SCAN puts rutile above anatase, and hcp Co above bcc."], "caution": "Some of these results are doubtful; see the notes after them.", "structure": {"cell": {"a": 3.93, "c": 6.932}, "sites": [["Ti", "2a", 0, 0, 0], ["Te", "2c", "1/3", "2/3", 0.25]], "relaxed_in": "r²SCAN", "starting_structure": "a measured one from the Crystallography Open Database"}, "values": {"lines_allowed_by_symmetry": 1, "strongest_line_cm-1": 120, "strongest_line_percent_of_area": null, "strongest_line_efficiency_1e-9_per_cm_per_sr": null, "total_efficiency_1e-9_per_cm_per_sr": null, "lines": [{"frequency_cm-1": 120, "symmetry": "E2g", "kinetic_energy_and_motion": "Te 100%"}], "optical_modes_by_where_symmetry_allows_them": {"Raman": "E2g", "infrared": "A2u + E1u", "neither Raman nor infrared": "B1g + B2u + E2u"}}, "ground_state": {"method": "r²SCAN", "program": "dft", "energy_above_hull_meV_per_atom": 57, "magnetic_order": "antiferromagnetic", "kind_of_order_is_decided_in_this_method": false}, "notes_on_the_results": {"notes": ["In r²SCAN the crystal has no gap, so any laser would be in resonance.", "Its harmonic spectrum, by frozen waves, has a mode of 48i cm⁻¹ at M, so the crystal may distort at 0 K, and all of this is for the undistorted structure. r²SCAN can invent an imaginary mode in a magnetic metal: in our test it gave a stable ferromagnet (hcp Co) a large one, in two programs.", "The remaining notes are on the crystal's structure and ground state.", "Its volume ends 13% larger and its cell's c ends 8% longer than in the measured structure from which it began, which is beyond the usual error.", "Another structure of this formula, one built by analogy with a form of ZrTe, in space group Pnma, lies 15 meV per atom below the crystal.", "The magnetic order is undecided, since the states that were compared may fill their orbitals differently. Only some starts reach its moments, and DFT often gives such a metal moments that the real one lacks, so this one's may not be real.", "In its magnetic order, a distortion strains the crystal by up to 0.6%, which is averaged out in the structure that is given."]}, "run_times": {"this_property": ["r²SCAN finite-difference Γ-point phonons with their ground state (8 atoms, 450 k-points, spin-polarised): 6.6 min on 16 vCPUs (AMD EPYC)."]}}